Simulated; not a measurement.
{"formula": "Sc2NiIr3Si4", "space_group": "P-4m2", "property": "electric field gradients and quadrupole couplings", "method": {"name": "r²SCAN", "program": "dft", "known_error": "In our tests on 74 crystals, 83 quadrupole couplings of various elements lay typically 10% from the measured ones, and within 25% four times in five, though small ones can be far off."}, "notes": ["Spin–orbit coupling is left out, which can move the gradients at and beside Ir. In our tests it moved some heavy elements' by next to nothing, and Bi's in Bi₂Se₃ by over half."], "caution": "Some of these results are doubtful; see the notes after them.", "values": {"sites": null}, "structure": {"cell": {"a": 3.875, "c": 10.192}, "sites": [["Sc", "2g", 0, 0.5, 0.2442], ["Ni", "1a", 0, 0, 0], ["Ir", "1b", 0.5, 0.5, 0], ["Ir", "2g", 0, 0.5, 0.638], ["Si", "1c", 0.5, 0.5, 0.5], ["Si", "1d", 0, 0, 0.5], ["Si", "2g", 0, 0.5, 0.867]], "relaxed_in": "r²SCAN", "starting_structure": "a calculated one from the Alexandria database"}, "ground_state": {"method": "r²SCAN", "program": "dft", "energy_above_hull_meV_per_atom": 46, "magnetic_order": "none"}, "notes_on_the_results": {"notes": ["The gradients are for atoms at rest. Vzz is the tensor's principal value of largest size, in 10²¹ V/m², and η its asymmetry. C_Q is the size of eQVzz/h, for ¹⁹¹Ir, which has spin 3/2 and Q = +816 mb (Stone, IAEA, INDC(NDS)-0833, 2021). A site's number counts its element's sites in the structure's order. None is given as a value, since a gradient at Ir didn't settle.", "The gradient at Ir1 didn't settle, since its Vzz of about +0.07 changes by 0.06 on a coarser mesh of k-points.", "At Ir2, Vzz = −9.01 along c (towards a neighbouring Si) and η = 0.39, so ¹⁹¹Ir has C_Q = 178 MHz and its NQR line at 91.1 MHz.", "By Löwdin's projections, Ir2's d orbitals hold 8.20 electrons, and dxy + dx²−y² − (dxz + dyz)/2 − dz² is +0.04, with z along the axis of Vzz. These counts move charge from anions to cations, so they compare only between sites with like neighbours, and to about 0.03 electron. A positive imbalance makes Vzz more positive, but uneven p orbitals, which aren't counted, often outweigh it.", "Vzz at other sites: Sc +2.90, Ni −1.78, Si1 −1.41, Si2 −1.36, Si3 +2.25 (with η = 0.95, so of unsure sign).", "At another element's site that isn't called unsure, a coarser mesh of k-points may change the gradient by up to a quarter, or by 0.04 × 10²¹ V/m² where it is small."]}, "run_times": {"this_property": ["r²SCAN single point with electric field gradients, 2 runs (10 atoms, 800 eV cutoff): 47 s (1,280 k-points) and 76 s (2,560 k-points) on 16 vCPUs (AMD EPYC).", "r²SCAN single point (10 atoms, 588 k-points): 37 s on 4 vCPUs (AMD EPYC).", "Together these used 35 vCPU-minutes."]}}